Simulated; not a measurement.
{"formula": "CaLa2Pd4Ge3", "space_group": "P-4m2", "property": "relaxed structure and formation energy", "method": {"name": "r²SCAN", "program": "dft", "known_error": "On alloys and other crystals with few anions or none in our tests, it missed measured formation enthalpies by 0.05 eV per atom and volumes by 1.5% on average. Its competing phases and elements may have used any of our builds. Put on one zero, their energies agreed within 0.13 meV per atom in nine of ten, but about one magnetic run in fifty ended in another state."}, "notes": ["A learned potential took the relaxation's first steps, and DFT finished it. No distortion of lower symmetry was looked for, except any that an order of spins or orbitals brings, so the crystal may be unstable against one.", "The hull is built from a list of measured and predicted phases of these elements, in the same method. Most of those were relaxed by a learned potential and then loosely by DFT, which in a few left the potential's cell as it was.", "In our tests the cohesive energies of 22 transition metals missed by 0.4 eV per atom on average, and a compound carries its elements' errors in proportion.", "The states at the Fermi level are averaged over about 0.1 eV.", "A label such as Pd1 counts that element's sites, in the structure's order.", "Our list of phases has no other structure of this formula, so none was compared."], "values": {"formation_energy_eV_per_atom": -0.849, "energy_above_hull_meV_per_atom": 80, "cohesive_energy_eV_per_atom": 4.65, "band_gap_eV": 0.0, "states_at_fermi_level_per_eV_per_atom": 0.57, "unenhanced_sommerfeld_coefficient_mJ_per_K2_per_mol_of_atoms": 1.33, "density_g_per_cm3": 7.68, "volume_Å3_per_atom": 20.79, "magnetic_order": "none", "dimensions_of_bonding": 3, "is_polar": false, "nearest_neighbours_Å": {"Pd–Ge": 2.47, "Ca–Pd": 2.76, "La–Ge": 3.29}, "neighbours": {"Ca": "4 Pd at 2.76 Å, 4 Ge at 3.08 Å and 4 La at 3.71 Å [distorted cuboctahedron]", "La": "6 Ge (4 at 3.29 and 2 at 3.71 Å), 8 Pd (4 at 3.31 and 4 at 3.34 Å) and 2 Ca at 3.71 Å [1 more Ge at 3.82 Å]", "Pd1 and Pd2": "4 Ge at 2.55 Å, 4 Pd at 3.08 Å and 4 La at 3.31 Å", "Pd3": "3 Ge (1 at 2.47 and 2 at 2.76 Å), 2 Ca at 2.76 Å and 4 La at 3.34 Å", "Ge1": "4 Pd at 2.76 Å, 4 Ca at 3.08 Å and 4 La at 3.71 Å [distorted cuboctahedron]", "Ge2": "5 Pd (1 at 2.47 and 4 at 2.55 Å) and 4 La at 3.29 Å [1 more La at 3.82 Å]"}, "lowest_mixture_of_other_formulas": [{"formula": "LaPdGe", "space_group": "Pnma", "share_of_atoms": 0.6, "formation_energy_eV_per_atom": -1.019, "structure_is_by_analogy": true}, {"formula": "CaPd2Ge", "space_group": "Pnma", "share_of_atoms": 0.4, "formation_energy_eV_per_atom": -0.793, "structure_is_from": "Alexandria"}], "energy_above_that_mixture_meV_per_atom": 80}, "structure": {"cell": {"a": 4.349, "c": 10.991}, "sites": [["Ca", "1a", 0, 0, 0], ["La", "2g", 0, 0.5, 0.2734], ["Pd", "1c", 0.5, 0.5, 0.5], ["Pd", "1d", 0, 0, 0.5], ["Pd", "2g", 0, 0.5, 0.846], ["Ge", "1b", 0.5, 0.5, 0], ["Ge", "2g", 0, 0.5, 0.6212]], "relaxed_in": "r²SCAN", "before_relaxation": {"source": "a calculated one from the Alexandria database", "space_group": "P-4m2", "cell": {"a": 4.378, "c": 11.048}, "sites": [["Ca", "1a", 0, 0, 0], ["La", "2g", 0, 0.5, 0.274], ["Pd", "1c", 0.5, 0.5, 0.5], ["Pd", "1d", 0, 0, 0.5], ["Pd", "2g", 0, 0.5, 0.8447], ["Ge", "1b", 0.5, 0.5, 0], ["Ge", "2g", 0, 0.5, 0.6199]]}}, "notes_on_the_results": {"notes": ["The formation energy is relative to fcc Ca, double hcp La, fcc Pd (ferromagnetic in r²SCAN, unlike the real metal; the moments lower that metal by about 10 meV per Pd atom) and diamond Ge.", "No lower state came from starting with parallel or opposed spins."]}, "run_times": {"relaxation_and_ground_state": ["The learned potential PET-MAD, first guess at the structure, which DFT may not use (10 atoms): 12 s on 4 vCPUs (Intel Xeon).", "r²SCAN single point, 9 runs: from 13 s (10 atoms, 144 k-points, light settings) to 59 s (20 atoms, 72 k-points, spin-polarised, light settings) on 4 vCPUs (AMD EPYC), summing to 5.3 min.", "r²SCAN single point, 2 runs (20 atoms, 72 k-points, spin-polarised, light settings): 15 to 19 s each on 16 vCPUs (AMD EPYC).", "r²SCAN relaxation (10 atoms, 196 k-points, 6 steps): 16 s on 16 vCPUs (AMD EPYC).", "r²SCAN single point with band energies (10 atoms, 256 k-points, bands at 121 k-points): 13 s on 16 vCPUs (AMD EPYC).", "Together these used 39 vCPU-minutes."]}}